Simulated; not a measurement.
{"title": "Later ligand exchange, on amorphous SiO₂ with 4.1 OH per nm²: first Fe(iPr-amd)₂ binds at O–H and loses iPr-amd as HiPr-amd; and in this step the grafted group loses iPr-amd as HiPr-amd to another O–H", "sort": "later ligand exchange", "process": "Steps of this sort occur in a precursor's half-cycle of atomic layer deposition. These molecules and this surface are one of many combinations that were calculated for comparison, and need not be a working process.", "equation": "O–H* + O–Fe(iPr-amd)* → (O)₂Fe* + HiPr-amd", "notation": "A star marks what is bound to the surface. The atoms before a grafted atom count the surface's hydrogens that its ligands have taken, and it may be bonded to more. iPr-amd is N,N'-diisopropylacetamidinato.", "surface": "amorphous SiO₂ with 4.1 OH per nm², carrying the product of O–H* + Fe(iPr-amd)₂ → O–Fe(iPr-amd)* + HiPr-amd. Its Fe atom is bonded to one O of the face's own", "molecules": ["Fe(iPr-amd)₂, bis(N,N'-diisopropylacetamidinato)iron", "HiPr-amd, N,N'-diisopropylacetamidine"], "series": [{"series": "on amorphous SiO₂ with 4.1 OH per nm²: first M(iPr-amd)₂ binds at O–H and loses iPr-amd as HiPr-amd; and in this step the grafted group loses iPr-amd as HiPr-amd to another O–H", "what_changes": "the central atom M", "here": "Fe"}, {"series": "on amorphous SiO₂ with 4.1 OH per nm²: first FeL₂ binds at O–H and loses L as HL; and in this step the grafted group loses L as HL to another O–H", "what_changes": "the ligand L", "here": "iPr-amd"}], "method": {"slab": "The slab was cut from a glass that the learned potential PET-MAD-S 1.6 quenched from the melt, and that r²SCAN+rVV10 relaxed to zero stress. Its lower part is held, and the cut bonds there are capped with H or OH. That potential chose which silanols to condense, and annealed the top, and r²SCAN+rVV10 then chose among several forms. This is one patch of 1.5 nm² of one glass, whose sites differ from each other and from other patches'. It has strained small rings, and hollows about 5 Å deep. The first exchange was kept to silanols with another Si's within 3.2 Å, so that a second is in reach. For this record DFT relaxed all but the 34 held atoms of the slab's 128 (FeSi₂₉C₈H₂₈N₂O₆₀), in a periodic cell of 12.05 by 12.04 Å at 91° (1.45 nm²) that is 27.5 Å high.", "dft": "Plane-wave PAW DFT in our DFT code, with a cutoff of 540 eV (around which the plane waves fade out), the Γ point alone, Gaussian smearing of 0.01 eV and a dipole correction. Each gas is one molecule in a box, at the same cutoff. Structures were converged on r²SCAN+rVV10's own forces, to 0.03 eV/Å unless a doubt says otherwise, by our optimiser, in which a learned potential only chooses the next point. Each energy is then a single point with a search for lower electronic states, magnetic ones included. The values in HSE06-D3(BJ), rev-vdW-DF2, RPBE and ωB97M-V are such single points on r²SCAN+rVV10's structures, and not those methods' own minima or saddles. RPBE has no dispersion term, so can put a state that dispersion binds, as it does a large adsorbed molecule, far too high.", "search": "Paths were searched with the potential PET-MAD (PET-MAD-S 1.6, learned from r²SCAN without spin), with D3(BJ) added. From 10 choices of reacting atoms it relaxed 288 poses with the bonds half made, tried to climb from 36 of them to saddles, and drove the bonds from 20 other starts, and found 48 paths, repeats included. The choices were of these sorts: at an OH bonded to one Si, with that group's own hydrogen; at an OH bonded to one Si, with the proton of a neighbour, an OH bonded to one Si. A second learned potential made 192 further searches for saddles. The path that is given began as the second potential's proposal. 6 of the lowest paths were then tried in DFT. The record gives one that runs downhill from the gas if there is one, and otherwise the lowest, preferring those without side reactions. Each saddle has a negative curvature in DFT, and was followed down on both sides. A lower path, or another reaction altogether, may exist.", "zero_point_terms": "They are harmonic, from the vibrations of 12 atoms at and around the reacting bonds, with all the others held. Each is for r²SCAN+rVV10's own states, and needn't suit a method whose value is between others. None is given for a value whose free molecule isn't wholly among those atoms.", "warnings": "The optimiser's points go through the program's interface for dynamics, which can warn of a trajectory's energy whenever the search jumps to an unrelated structure. A real change of electronic state at a given structure shows against its single point, and is then listed as a doubt."}, "known_errors": ["This sort of step missed our check against measurements. Against 4 measured apparent activation energies, of silanes with silica's OH and of water with Al–CH₃, with zero-point terms added, r²SCAN+rVV10 was off by 0.27 eV on average (31% of their mean size), and too low in 2. On the same structures the error was 0.26 eV (30%) in HSE06-D3(BJ), 0.28 eV (33%) in rev-vdW-DF2, 0.48 eV (56%) in RPBE. Of 5 differences over 0.3 eV between those cases, r²SCAN+rVV10 had the right sign in 3, and was off by 0.45 eV (55%) on average. One reference was measured in supercritical CO₂, and one is our slope through two measured rates. No barrier of a metal precursor, or on a nitride, was checked. As a rough test of energies, one molecule's ligand exchanges in r²SCAN+rVV10 released this share of a whole cycle's measured heat, which includes the film's condensation: 72% for Al₂O₃.", "In 97 random steps of this kind, searched with one potential, a second search with twice the tries found a path more than 0.1 eV lower, or one with no barrier, in 16, where barriers averaged 0.9 eV. Three slower ones hadn't ended, and neither search can find a mechanism that wasn't among its routes.", "On our structures, mostly of non-metals, VASP's single points repeated 133 of r²SCAN+rVV10's barriers to 0.008 eV on average (1% of their mean size), and 159 reaction energies to 0.012 eV (1%). A finer k-mesh moved such values by under 0.01 eV on average (under 1%), and by 0.17 eV at most.", "Energies are electronic ones, extrapolated to no smearing, with no zero-point, thermal or entropy terms and no spin–orbit coupling. They hold for this slab and coverage, and the slab's size wasn't varied for this case."], "doubts": ["Some of these results are doubtful; see the notes after them."], "reacting_bonds": {"site_and_mechanism": "at an OH bonded to one Si, with that group's own hydrogen", "bonds_to_form": ["H93–N105", "Fe101–O92"], "bonds_to_break": ["O92–H93"], "bonds_free_to_break_or_stay": ["Fe101–N105", "Fe101–N108"]}, "outcome": "Two saddles were found on the path. The path's largest rise is from the path's end to the products apart.", "values": [{"quantity": "barrier", "definition": "The energy of saddle 2 less that of the surface before the step. It's the path's largest rise from a minimum to a later saddle.", "eV": {"r²SCAN+rVV10": 0.25, "HSE06-D3(BJ)": 0.15, "rev-vdW-DF2": 0.28, "RPBE": 0.27, "ωB97M-V": 0.19}, "agreement": "The slab's 4 methods with dispersion span 0.13 eV, or 52% of r²SCAN+rVV10's value.", "zero_point_term_to_add_eV": {"r²SCAN+rVV10": -0.09}}, {"quantity": "reverse barrier", "definition": "The energy of saddle 2 less that of the path's end. It's the largest such rise on the way back from the path's end.", "eV": {"r²SCAN+rVV10": 1.13, "HSE06-D3(BJ)": 1.05, "rev-vdW-DF2": 1.04, "RPBE": 0.61, "ωB97M-V": 1.19}, "agreement": "The slab's 4 methods with dispersion span 0.15 eV, or 13% of r²SCAN+rVV10's value.", "zero_point_term_to_add_eV": {"r²SCAN+rVV10": -0.13}}, {"quantity": "largest rise", "definition": "Each method's own largest rise from one state to a later one, between the reactants and the products, among the states that it calculated. In r²SCAN+rVV10 it's from the path's end to the products apart.", "eV": {"r²SCAN+rVV10": 2.35, "HSE06-D3(BJ)": 2.33, "rev-vdW-DF2": 2.12, "RPBE": 0.65, "ωB97M-V": 2.4}, "agreement": "The slab's 4 methods with dispersion span 0.28 eV, or 12% of r²SCAN+rVV10's value."}, {"quantity": "reaction energy", "definition": "The energy of the products apart less that of the surface before the step. It's negative where the step releases energy. The surface after was relaxed from this path's end, and may not be in its lowest form.", "eV": {"r²SCAN+rVV10": 1.47, "HSE06-D3(BJ)": 1.42, "rev-vdW-DF2": 1.37, "RPBE": 0.31, "ωB97M-V": 1.39}, "agreement": "The slab's 4 methods with dispersion agree on the sign, and span 0.10 eV, or 7% of r²SCAN+rVV10's value. RPBE, without dispersion, has the same sign as r²SCAN+rVV10."}, {"quantity": "reaction energy to the lowest product found", "definition": "The same equation's energy, to the lowest product of a separate search over sites and conformers, which a learned potential proposed and DFT relaxed. No path to that product was calculated. This case's series take this value. Its route or site, before it relaxed: at an OH bonded to one Si, with that group's own hydrogen. In it O98 is bonded to Si74 and Fe101; Fe101 is bonded to O100, O98 and O96. It's the lower of the two in r²SCAN+rVV10, but in RPBE the product of the plain reaction energy lies lower.", "eV": {"r²SCAN+rVV10": 1.22, "HSE06-D3(BJ)": 1.32, "rev-vdW-DF2": 1.24, "RPBE": 0.36, "ωB97M-V": 1.16}, "agreement": "The slab's 4 methods with dispersion agree on the sign, and span 0.16 eV, or 13% of r²SCAN+rVV10's value. RPBE, without dispersion, has the same sign as r²SCAN+rVV10."}, {"quantity": "reaction energy before anything leaves", "definition": "The energy of the path's end less that of the surface before the step.", "eV": {"r²SCAN+rVV10": -0.88, "HSE06-D3(BJ)": -0.9, "rev-vdW-DF2": -0.75, "RPBE": -0.34, "ωB97M-V": -1.0}, "agreement": "The slab's 4 methods with dispersion agree on the sign, and span 0.25 eV, or 28% of r²SCAN+rVV10's value. RPBE, without dispersion, has the same sign as r²SCAN+rVV10.", "zero_point_term_to_add_eV": {"r²SCAN+rVV10": 0.05}}, {"quantity": "desorption energy of what leaves", "definition": "The energy of the products apart less that of the path's end. It includes the surface's relaxation afterwards, and no barrier to it was searched for.", "eV": {"r²SCAN+rVV10": 2.35, "HSE06-D3(BJ)": 2.33, "rev-vdW-DF2": 2.12, "RPBE": 0.65, "ωB97M-V": 2.4}, "agreement": "The slab's 4 methods with dispersion agree on the sign, and span 0.28 eV, or 12% of r²SCAN+rVV10's value. RPBE, without dispersion, has the same sign as r²SCAN+rVV10."}], "rate_constants": {"about": "log₁₀ of rates in s⁻¹ over one saddle at one site, by harmonic transition-state theory. Each takes its method's energies, and r²SCAN+rVV10's quantum vibrations of the atoms that the zero-point terms cover, with those under 50 cm⁻¹ raised to that. The spread is that of the methods with dispersion. It isn't the whole error, since tunnelling, other paths, anharmonic motion and the other atoms' entropy are left out. None is given where a barrier is too low for the theory, or from a molecule that the method binds by under 3kT. They haven't been checked against measurements, and aren't rates of growth or etching.", "tables": [{"of": "From the surface before the step over saddle 2. The products lie above this saddle, so the whole step can be far slower.", "rates": [{"celsius": 100, "log10_per_second": {"r²SCAN+rVV10": 10.3, "HSE06-D3(BJ)": 11.7, "rev-vdW-DF2": 9.9, "RPBE": 10.1, "ωB97M-V": 11.1}, "spread_in_decades": 1.8}, {"celsius": 200, "log10_per_second": {"r²SCAN+rVV10": 10.8, "HSE06-D3(BJ)": 11.9, "rev-vdW-DF2": 10.5, "RPBE": 10.7, "ωB97M-V": 11.4}, "spread_in_decades": 1.4}, {"celsius": 300, "log10_per_second": {"r²SCAN+rVV10": 11.1, "HSE06-D3(BJ)": 12.0, "rev-vdW-DF2": 10.8, "RPBE": 11.0, "ωB97M-V": 11.6}, "spread_in_decades": 1.2}, {"celsius": 400, "log10_per_second": {"r²SCAN+rVV10": 11.4, "HSE06-D3(BJ)": 12.1, "rev-vdW-DF2": 11.1, "RPBE": 11.2, "ωB97M-V": 11.8}, "spread_in_decades": 1.0}]}, {"of": "Backwards from the path's end over saddle 2. The molecule can desorb instead, so this doesn't rank gases by how readily they react.", "rates": [{"celsius": 100, "log10_per_second": {"r²SCAN+rVV10": -0.6, "HSE06-D3(BJ)": 0.4, "rev-vdW-DF2": 0.6, "RPBE": 6.4, "ωB97M-V": -1.5}, "spread_in_decades": 2.1}, {"celsius": 200, "log10_per_second": {"r²SCAN+rVV10": 2.3, "HSE06-D3(BJ)": 3.1, "rev-vdW-DF2": 3.2, "RPBE": 7.8, "ωB97M-V": 1.6}, "spread_in_decades": 1.6}, {"celsius": 300, "log10_per_second": {"r²SCAN+rVV10": 4.2, "HSE06-D3(BJ)": 4.9, "rev-vdW-DF2": 5.0, "RPBE": 8.8, "ωB97M-V": 3.6}, "spread_in_decades": 1.4}, {"celsius": 400, "log10_per_second": {"r²SCAN+rVV10": 5.5, "HSE06-D3(BJ)": 6.1, "rev-vdW-DF2": 6.2, "RPBE": 9.4, "ωB97M-V": 5.0}, "spread_in_decades": 1.2}]}]}, "states": {"about": "All of these are r²SCAN+rVV10's, unless a key names another method. An atom's number is its place in the cell, and a bonded neighbour is any atom within about 1.3 times the sum of the covalent radii, which at a saddle can be a mere contact. Energies count from the surface before the step, with any arriving gas far away. An imaginary wavenumber is from DFT's curvature along a direction that the optimiser's model gave, so its size is a lower limit. Stiff vibrations are the harmonic ones above 1300 cm⁻¹, of the atoms around the reacting bonds alone. Atoms' moments are Hirshfeld's. A slab's gap and edges are those of the whole thin slab at its k-points, surface states and underside included, so they aren't the material's own. Where a molecule has no bound empty level, its LUMO is a state of its box. The dipole is the whole cell's, and is positive where its positive end is on top.", "in_order": [{"state": "the surface before the step", "is": "a minimum", "energy_eV": 0.0, "lengths_Å": {"H93–N105": 1.96, "Fe101–O92": 3.56, "O92–H93": 0.97, "Fe101–N105": 2.01, "Fe101–N108": 1.95}, "stiff_vibrations_per_cm": [1336, 1340, 1416, 1482, 2983, 2995, 3497], "bonded_neighbours_Å": {"O92": "H93 0.97, Si71 1.61", "H93": "O92 0.97", "Fe101": "O100 1.83, N108 1.95, N105 2.01, C106 2.38", "N105": "C106 1.35, C103 1.46, Fe101 2.01", "N108": "C106 1.33, C109 1.46, Fe101 1.95"}, "bader_charges_e": {"O92": -1.48, "H93": 0.62, "Fe101": 1.27, "N105": -1.3, "N108": -1.33}, "moments_muB": {"cell": 4.0, "Fe101": 3.56, "O100": 0.11, "N105": 0.11}, "gap_eV": {"r²SCAN+rVV10": 1.58, "HSE06-D3(BJ)": 3.95}, "band_edges_from_the_vacuum_eV": {"r²SCAN+rVV10": {"highest_filled": -4.67, "lowest_empty": -3.09}, "HSE06-D3(BJ)": {"highest_filled": -5.93, "lowest_empty": -1.98}}, "dipole_e_Å": 0.18}, {"state": "the path's start", "is": "a minimum", "energy_eV": 0.01, "lengths_Å": {"H93–N105": 1.96, "Fe101–O92": 3.57, "O92–H93": 0.97, "Fe101–N105": 2.01, "Fe101–N108": 1.95}}, {"state": "saddle 1", "is": "a saddle", "energy_eV": 0.22, "lengths_Å": {"H93–N105": 1.88, "Fe101–O92": 2.6, "O92–H93": 0.98, "Fe101–N105": 2.14, "Fe101–N108": 1.95}, "angles_deg": {"O92–H93–N105": 140, "Fe101–N105–H93": 76, "H93–O92–Fe101": 73, "N105–Fe101–O92": 69, "N108–Fe101–O92": 87}, "imaginary_wavenumber_per_cm": 61, "stiff_vibrations_per_cm": [1325, 1344, 1457, 1461, 2975, 2995, 3388], "bonded_neighbours_Å": {"O92": "H93 0.98, Si71 1.62", "H93": "O92 0.98", "Fe101": "O100 1.86, N108 1.95, N105 2.14", "N105": "C106 1.33, C103 1.46, Fe101 2.14", "N108": "C106 1.33, C109 1.46, Fe101 1.95"}, "bader_charges_e": {"O92": -1.5, "H93": 0.64, "Fe101": 1.33, "N105": -1.31, "N108": -1.31}, "moments_muB": {"cell": 4.0, "Fe101": 3.6, "O100": 0.11}, "gap_eV": {"r²SCAN+rVV10": 1.27, "HSE06-D3(BJ)": 3.72}, "dipole_e_Å": 0.08}, {"state": "intermediate 1", "is": "a minimum", "energy_eV": 0.21, "lengths_Å": {"H93–N105": 2.26, "Fe101–O92": 2.27, "O92–H93": 0.97, "Fe101–N105": 2.09, "Fe101–N108": 2.0}}, {"state": "saddle 2", "is": "a saddle", "energy_eV": 0.25, "lengths_Å": {"H93–N105": 1.51, "Fe101–O92": 2.17, "O92–H93": 1.07, "Fe101–N105": 2.23, "Fe101–N108": 2.01}, "angles_deg": {"O92–H93–N105": 149, "Fe101–N105–H93": 67, "H93–O92–Fe101": 74, "N105–Fe101–O92": 69, "N108–Fe101–O92": 93}, "imaginary_wavenumber_per_cm": 244, "stiff_vibrations_per_cm": [1325, 1341, 1398, 1514, 2029, 2976, 2982], "bonded_neighbours_Å": {"O92": "H93 1.07, Si71 1.62, Fe101 2.17", "H93": "O92 1.07", "Fe101": "O100 1.87, O92 2.17, N108 2.01, N105 2.23", "N105": "C106 1.35, C103 1.46, Fe101 2.23", "N108": "C106 1.32, C109 1.46, Fe101 2.01"}, "bader_charges_e": {"O92": -1.51, "H93": 0.62, "Fe101": 1.35, "N105": -1.29, "N108": -1.31}, "moments_muB": {"cell": 4.0, "Fe101": 3.59, "O100": 0.11}, "gap_eV": {"r²SCAN+rVV10": 1.36, "HSE06-D3(BJ)": 3.95}, "dipole_e_Å": 0.0}, {"state": "the path's end", "is": "a minimum", "energy_eV": -0.88, "lengths_Å": {"H93–N105": 1.03, "Fe101–O92": 1.92, "O92–H93": 1.74, "Fe101–N105": 3.16, "Fe101–N108": 2.03}, "stiff_vibrations_per_cm": [1347, 1353, 1440, 1479, 1642, 3023, 3037, 3243], "bonded_neighbours_Å": {"O92": "Si71 1.60, Fe101 1.92", "H93": "N105 1.03", "Fe101": "O100 1.91, O92 1.92, N108 2.03", "N105": "H93 1.03, C106 1.33, C103 1.46", "N108": "C106 1.33, C109 1.48, Fe101 2.03"}, "bader_charges_e": {"O92": -1.53, "H93": 0.49, "Fe101": 1.35, "N105": -1.29, "N108": -1.28}, "moments_muB": {"cell": 4.0, "Fe101": 3.59, "O92": 0.12}, "gap_eV": {"r²SCAN+rVV10": 2.0, "HSE06-D3(BJ)": 4.53}, "dipole_e_Å": 0.0, "other_bonds_since_the_reactants": "Fe101–C106 parted"}, {"state": "the surface after the step", "is": "a minimum", "lengths_Å": {"Fe101–O92": 1.83}, "bonded_neighbours_Å": {"O92": "Si71 1.60, Fe101 1.83", "Fe101": "O100 1.80, O92 1.83"}, "bader_charges_e": {"O92": -1.48, "Fe101": 1.37}, "moments_muB": {"cell": 4.0, "Fe101": 3.65, "O100": 0.13, "O92": 0.12}, "gap_eV": {"r²SCAN+rVV10": 1.55, "HSE06-D3(BJ)": 4.02}, "band_edges_from_the_vacuum_eV": {"r²SCAN+rVV10": {"highest_filled": -5.83, "lowest_empty": -4.28}, "HSE06-D3(BJ)": {"highest_filled": -7.49, "lowest_empty": -3.47}}, "dipole_e_Å": -0.42}, {"state": "the leaving gas", "is": "a molecule of C₈H₁₈N₂", "lengths_Å": {"H93–N105": 1.01}, "stiff_vibrations_per_cm": [1349, 1365, 1512, 1670, 2945, 3052, 3606], "bonded_neighbours_Å": {"H93": "N105 1.01", "N105": "H93 1.01, C106 1.37, C103 1.46", "N108": "C106 1.28, C109 1.45"}, "bader_charges_e": {"H93": 0.38, "N105": -1.21, "N108": -1.27}, "homo_lumo_gap_eV": {"r²SCAN+rVV10": 4.92, "HSE06-D3(BJ)": 5.2}}]}, "structures": {"about": "Positions in Å of the reacting groups and the atoms that hold them, with the vacuum along +z. The slab is periodic in its plane, so two bonded atoms may be printed a cell apart. The minima and saddles are r²SCAN+rVV10's.", "the path's start": "Si71 10.34 0.67 14.48; O92 11.30 0.70 15.77; H93 11.24 1.42 16.42; O100 11.10 5.35 15.79; Fe101 12.08 4.07 16.65; C102 9.74 1.08 18.63; C103 10.56 2.32 18.97; C104 9.66 3.54 19.13; N105 11.55 2.62 17.93; C106 12.85 2.28 18.01; C107 13.36 1.23 18.96; N108 13.60 2.97 17.17; C109 14.98 2.67 16.81; C110 15.01 1.55 15.78; C111 15.63 3.93 16.26; H112 9.03 0.87 19.44; H113 9.17 1.25 17.72; H114 10.37 0.20 18.49; H115 11.09 2.16 19.92; H116 10.23 4.43 19.39; H117 9.12 3.73 18.20; H118 8.91 3.37 19.91; H119 14.37 0.93 18.71; H120 13.36 1.63 19.98; H121 12.71 0.36 18.93; H122 15.54 2.36 17.71; H123 16.03 1.32 15.49; H124 14.45 1.86 14.90; H125 14.54 0.64 16.16; H126 15.10 4.26 15.36; H127 15.61 4.74 17.00; H128 16.67 3.74 16.00", "saddle 1": "Si71 10.32 0.80 14.50; O92 11.35 1.14 15.69; H93 11.15 1.27 16.65; O100 11.13 5.12 15.67; Fe101 11.98 3.59 16.29; C102 9.38 1.50 18.70; C103 10.55 2.37 19.14; C104 10.08 3.76 19.54; N105 11.52 2.47 18.05; C106 12.83 2.37 18.24; C107 13.46 1.79 19.48; N108 13.53 2.86 17.22; C109 14.96 2.63 16.99; C110 15.22 1.20 16.55; C111 15.43 3.62 15.92; H112 8.63 1.42 19.49; H113 8.89 1.93 17.82; H114 9.71 0.49 18.45; H115 11.02 1.90 20.01; H116 10.92 4.39 19.85; H117 9.59 4.25 18.69; H118 9.36 3.71 20.36; H119 14.53 1.70 19.37; H120 13.25 2.44 20.33; H121 13.04 0.81 19.70; H122 15.51 2.84 17.91; H123 16.28 1.04 16.38; H124 14.68 0.99 15.62; H125 14.88 0.48 17.30; H126 14.90 3.43 14.98; H127 15.24 4.65 16.23; H128 16.50 3.50 15.74", "saddle 2": "Si71 10.31 0.84 14.50; O92 11.34 1.26 15.68; H93 11.25 1.41 16.74; O100 11.16 5.07 15.65; Fe101 11.80 3.35 16.03; C102 9.32 1.36 18.58; C103 10.54 2.13 19.06; C104 10.15 3.50 19.61; N105 11.48 2.27 17.95; C106 12.81 2.42 18.16; C107 13.47 2.03 19.45; N108 13.44 2.92 17.11; C109 14.89 2.91 16.94; C110 15.38 1.51 16.59; C111 15.25 3.90 15.85; H112 8.60 1.24 19.39; H113 8.82 1.90 17.77; H114 9.60 0.37 18.22; H115 11.01 1.55 19.87; H116 11.02 4.06 19.94; H117 9.65 4.08 18.82; H118 9.46 3.41 20.45; H119 14.54 2.20 19.42; H120 13.05 2.61 20.27; H121 13.28 0.98 19.66; H122 15.37 3.24 17.87; H123 16.46 1.50 16.47; H124 14.93 1.18 15.65; H125 15.11 0.78 17.37; H126 14.81 3.60 14.90; H127 14.89 4.90 16.09; H128 16.34 3.95 15.73", "the path's end": "Si71 10.32 0.97 14.57; O92 11.20 1.52 15.78; H93 12.41 0.84 16.82; O100 11.31 4.91 15.59; Fe101 12.12 3.21 15.87; C102 12.33 -1.57 17.23; C103 13.49 -0.74 17.74; C104 13.50 -0.73 19.27; N105 13.34 0.61 17.19; C106 14.30 1.51 16.98; C107 15.70 1.08 17.33; N108 13.99 2.69 16.47; C109 15.09 3.66 16.24; C110 15.86 3.33 14.97; C111 14.52 5.07 16.16; H112 12.43 -2.61 17.54; H113 11.38 -1.19 17.62; H114 12.27 -1.54 16.14; H115 14.42 -1.17 17.37; H116 14.31 -0.11 19.67; H117 12.56 -0.33 19.65; H118 13.63 -1.74 19.65; H119 16.43 1.87 17.23; H120 15.73 0.69 18.34; H121 16.00 0.27 16.66; H122 15.77 3.63 17.10; H123 16.69 4.02 14.83; H124 15.20 3.40 14.11; H125 16.27 2.32 15.00; H126 13.89 5.17 15.28; H127 13.93 5.32 17.04; H128 15.33 5.79 16.07"}, "notes_on_the_results": {"doubts": ["Another proposed path, which might be lower, came to nothing in DFT. It reacted in another way first.", "The step draws O100 and O92, which are to hold Fe101, from 4.7 to 3.6 Å apart. Its energies include any strain of that, and may be far lower at a closer pair."]}, "run_times": ["search for the lowest product with the learned potential PET-MAD and D3(BJ), 2 runs (128 to 156 atoms): 618 to 1,476 s each on 16 vCPUs (AMD EPYC).", "first guesses at the step's saddles with the learned potential PET-MAD and D3(BJ), 2 runs (128 to 156 atoms): 606 to 1,109 s each on 16 vCPUs (AMD EPYC, Intel Xeon).", "relaxations with a learned potential, and not DFT, 2 runs (100 to 128 atoms): 15 to 44 s each on one shared H100.", "checks of the proposed structures with the learned potential PET-MAD and D3(BJ), 3 runs (128 to 156 atoms): 242 to 569 s each on 8 vCPUs (AMD EPYC).", "r²SCAN+rVV10 relaxation in our DFT code, with the learned potential PET-MAD choosing the steps, 12 runs (100 to 128 atoms): 30 to 706 s each on 16 vCPUs (AMD EPYC, Intel Xeon).", "r²SCAN+rVV10 single point in our DFT code, with a search for lower electronic states, 17 runs (100 to 128 atoms): 40 to 431 s each on 16 vCPUs (AMD EPYC, Intel Xeon, Intel Xeon 6975P-C).", "r²SCAN+rVV10 relaxation of a molecule in our DFT code, with the learned potential PET-MAD choosing the steps (55 atoms): 1,123 s on 16 vCPUs (Intel Xeon).", "r²SCAN+rVV10 single point of a molecule in our DFT code, with a search for lower electronic states (55 atoms): 119 s on 16 vCPUs (AMD EPYC).", "search for the step's paths with the learned potential PET-MAD and D3(BJ) (128 atoms): 6,622 s on 16 vCPUs (AMD EPYC).", "searches for saddles and their ends with a learned potential, and not DFT, 3 runs (128 atoms): 52 to 389 s each on one shared H100.", "turning groups about their bonds, with no energies: 5 s on 4 vCPUs (AMD EPYC).", "r²SCAN+rVV10 search for saddles and their ends in our DFT code, with the learned potential PET-MAD choosing the steps, 4 runs (128 atoms): 1,917 to 16,077 s each on 16 vCPUs (AMD EPYC).", "r²SCAN+rVV10 relaxation of a molecule in our DFT code, with the learned potential PET-MAD choosing the steps, 2 runs (28 atoms): 44 to 126 s each on 8 vCPUs (AMD EPYC, Intel Xeon).", "r²SCAN+rVV10 single point of a molecule in our DFT code, with a search for lower electronic states, 2 runs (28 atoms): 42 to 81 s each on 8 vCPUs (AMD EPYC, AMD EPYC 9755).", "rev-vdW-DF2 single point in our DFT code, with a search for lower electronic states, 2 runs (100 to 128 atoms): 109 to 341 s each on 16 vCPUs (Intel Xeon, Intel Xeon 6975P-C).", "RPBE single point in our DFT code, with a search for lower electronic states, 2 runs (100 to 128 atoms): 101 to 109 s each on 16 vCPUs (Intel Xeon).", "HSE06-D3(BJ) single point in our DFT code, with a search for lower electronic states, 2 runs (100 to 128 atoms): 22 to 24 s each on one H100.", "ωB97M-V single point in our DFT code, with a search for lower electronic states, 2 runs (100 to 128 atoms): 63 to 71 s each on one H100.", "rev-vdW-DF2 single point of a molecule in our DFT code, with a search for lower electronic states (28 atoms): 42 s on 8 vCPUs (AMD EPYC 9755).", "RPBE single point of a molecule in our DFT code, with a search for lower electronic states (28 atoms): 20 s on 8 vCPUs (AMD EPYC 9755).", "HSE06-D3(BJ) single point of a molecule in our DFT code, with a search for lower electronic states (28 atoms): 10 s on one H100.", "ωB97M-V single point of a molecule in our DFT code, with a search for lower electronic states (28 atoms): 193 s on 16 vCPUs (Intel Xeon).", "rev-vdW-DF2 single points on 4 structures in our DFT code, with a search for lower electronic states (128 atoms): 517 s on 16 vCPUs (Intel Xeon).", "RPBE single points on 4 structures in our DFT code, with a search for lower electronic states (128 atoms): 438 s on 16 vCPUs (Intel Xeon 6975P-C).", "HSE06-D3(BJ) single points on 4 structures in our DFT code, with a search for lower electronic states (128 atoms): 112 s on one H100.", "ωB97M-V single points on 4 structures in our DFT code, with a search for lower electronic states (128 atoms): 220 s on one H100.", "r²SCAN+rVV10 force constants by finite differences in our DFT code, 5 runs (100 to 128 atoms): 379 to 2,254 s each on 16 vCPUs (AMD EPYC, Intel Xeon, Intel Xeon 6975P-C).", "r²SCAN+rVV10 force constants by finite differences in our DFT code (28 atoms): 581 s on 8 vCPUs (Intel Xeon)."]}